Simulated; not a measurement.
{"step": "RhF* → Rh* + F*", "covered_by": "I*, 4 in the cell, or 4.0 a nm²", "face": "Rh(111)", "about": "Part of a network of reactions for the thermal atomic layer deposition of Rh on itself. The slab was cut from the crystal at rev-vdW-DF2's lattice (a = 3.811 Å), and is 6.6 Å thick, with its lowest 50% of atoms held. In rev-vdW-DF2's tests of this slab with Cl, CO and an adatom, a finer k-mesh than the energies' moved an energy of adsorption by up to 0.01 eV (0.6%), a wider cell (where the site was the same) by 0.04 eV (2.1%), and more held layers by 0.06 eV (3.0%), where the percentages are of those energies' mean size. The clean slab has no moment in rev-vdW-DF2, but r²SCAN+rVV10 has a magnetic state that is 3 meV an atom lower, which isn't used.", "method": "Plane-wave PAW DFT in our DFT code. rev-vdW-DF2 made the structures and vibrations, from starts that learned potentials proposed, and r²SCAN+rVV10, optB88-vdW and RPBE are single points on those structures. optB88-vdW is close kin to rev-vdW-DF2, so their agreement shows little. RPBE has no dispersion, so it binds large fragments too weakly, to the slab and to each other. A star marks what is adsorbed. Energies are electronic, with no zero-point energy unless they say so. PET-MAD ran with D3 dispersion. The slab is Rh64, with its lowest 32 atoms held, in a cell of 1.01 nm² by 22.5 Å, with a dipole correction. Its k-mesh is 2×2 shifted for structures and 3×3 shifted for energies, which are extrapolated from a Gaussian smearing of 0.2 eV. Each energy had a search for lower electronic states. rev-vdW-DF2's also tested for a magnet, and the other methods have spin only where it found one. In a bond or a structure the slab's atoms are marked (s) and the layer's (l), and z is from the slab's highest atom under the layer alone. Atoms count as bonded within 1.22 times the sum of their covalent radii plus 0.1 Å, and hollows of different stacking aren't told apart. Wavenumbers are with the slab held still, so by the reduced mass the stretch of a bond to one of its atoms is too low, by up to about half where that atom is much the lighter. The layer is held still too, so the stretch of a heavy atom's bond to one of its light atoms can be several times too low. The layer's copies are spectators, and whatever the equation names is added to them. Every structure has that same count, which stay whole on the slab but are arranged anew, and its energy is taken against the layer alone, as its own search arranged it, which needn't be the lowest way. What is added can squeeze the spectators into the rest of a small cell, which can cost more than on a wide face at this coverage. Only a metal atom that is added, bare or in a complex, may bond to spectators, and not if one of its ligands is their like. Any other bond to one counts as another species, and so as another step. Whether such a layer would form, or last at a process's temperature, isn't tested here. Each reactant and product is at its lowest found, in a cell of its own with the whole layer.", "the_layer_alone_in_rev-vdW-DF2": {"copies_by_their_bonds": {"I to 3 Rh": 4}}, "search": "The learned potential PET-MAD began 18 scans and 40 guesses with the bonds half made, tried tops in 80 further arrangements of the spectators, and refined the lowest. DFT tried 3 of its lowest paths, and a lower one may exist. Moves between sites, of the spectators too, are taken to be faster than the step.", "known_errors": ["Against 15 barriers of small molecules on Ru, Rh, Ir and NiAl, derived from measurements (three are those of functionals that match molecular beams, one of them RPBE), the mean absolute error was 0.41 eV (46% of the mean size) in rev-vdW-DF2, 0.50 (55%) in r²SCAN+rVV10, 0.35 (39%) in optB88-vdW and 0.16 (18%) in RPBE. On average rev-vdW-DF2 put the 7 from the gas 0.56 eV (77%) too low, the 5 splittings on the surface 0.29 eV (31%) too low and the 3 recombinations 0.28 eV (22%) too high. In rev-vdW-DF2, 29 differences between them of over 0.2 eV (0.87 on average) were 58% off, and 86% had the right sign. So rev-vdW-DF2 missed our pass mark (0.2 eV and 25%, with differences under 50% off and 85% right in sign). RPBE met it. Trends between faces are barely tested. No measured case had a halogen, a precursor or a large ligand, or was on Mo or a silicide.", "In all 26 whole reactions that were checked against tabulated enthalpies (of metal halides, carbonyls and RuO₄), all four methods put the way from the gaseous precursor to the film too far uphill, by a mean 1.6 to 1.9 eV a molecule (47% to 57% of the mean size). Their spread doesn't show this error, and how it's shared among the steps is unknown.", "That check is of clean faces. Among spectators only two values were checked, water's binding among O on Ru and CO's barrier to burning among O on Rh (with 0.44 of a layer, against the measured 0.5), and the mean absolute error was 0.18 eV (20% of the mean size) in rev-vdW-DF2, 0.33 (37%) in r²SCAN+rVV10, 0.18 (21%) in optB88-vdW and 0.27 (30%) in RPBE. These are too few for a pass.", "A lower arrangement may exist. A fragment that is no step's reactant has seldom had such a start.", "Of 161 random states and tops on covered faces, a search twice as long from another seed found one lower by over 0.1 eV for 29 (18%), by 1.12 eV at most, and only a higher one for 25. It found one for 1 of the 2 that had none.", "In 14 random cases with no spin in the narrower cells, VASP's r²SCAN+rVV10 gave the saddles' heights over their two ends within 0.008 eV of this program's on average (1.0% of their mean size), and 0.04 eV at worst."], "outcome": "The top is a saddle that was converged on DFT's forces, with a negative curvature along its mode. DFT relaxations from its two sides gave the structures before and after it. Those could stop at 0.05 eV/Å, so either may be a shelf and no true minimum.", "top_above_the_reactants_eV": {"covered": {"r²SCAN+rVV10": 0.41, "optB88-vdW": 0.39, "RPBE": 0.54}, "clean": {"rev-vdW-DF2": 0.75, "r²SCAN+rVV10": 0.7, "optB88-vdW": 0.69, "RPBE": 0.83}}, "top_above_the_products_eV": {"covered": {"r²SCAN+rVV10": 0.28, "optB88-vdW": 0.24, "RPBE": 0.25}, "clean": {"rev-vdW-DF2": 0.11, "r²SCAN+rVV10": 0.17, "optB88-vdW": 0.09, "RPBE": 0.02}}, "reaction_energy_eV": {"covered": {"rev-vdW-DF2": 0.18, "r²SCAN+rVV10": 0.13, "optB88-vdW": 0.15, "RPBE": 0.28, "range": "0.15 eV, 81% of their mean size (0.05 eV without RPBE)", "signs": "agree"}, "clean": {"rev-vdW-DF2": 0.64, "r²SCAN+rVV10": 0.53, "optB88-vdW": 0.6, "RPBE": 0.81}}, "rise_of_the_top_from_the_clean_face_eV": {"r²SCAN+rVV10": -0.17, "optB88-vdW": -0.25, "RPBE": -0.1, "signs": "agree"}, "rates": {"about": "By transition-state theory, at kT/h over the highest in free energy of the top and the two sides, with no tunnelling, diffusion or count of equivalent paths. Where two fragments meet, a constant is per site, and is to be multiplied by both coverages. The adsorbate's atoms vibrate harmonically on a rigid slab, with imaginary modes and those under 50 cm⁻¹ raised to that, which understates the entropy of what is loosely bound. They leave out the layer's own vibrations and the entropy of its arrangements.", "°C": [200, 300, 400], "forward": {"rev-vdW-DF2_zero_point_change_to_the_top_eV": -0.01, "rev-vdW-DF2_prefactor_over_the_top_at_300_°C_per_s": "6.1e+11", "log10_rate_constant_per_s": {"rev-vdW-DF2": [7.0, 7.9, 8.5], "r²SCAN+rVV10": [7.5, 8.2, 8.8], "optB88-vdW": [7.7, 8.4, 8.9], "RPBE": [6.1, 7.1, 7.8], "range": [1.6, 1.3, 1.1], "range_without_RPBE": [0.7, 0.5, 0.4]}}, "backward": {"rev-vdW-DF2_zero_point_change_to_the_top_eV": -0.01, "rev-vdW-DF2_prefactor_over_the_top_at_300_°C_per_s": "2.4e+12", "log10_rate_constant_per_s": {"rev-vdW-DF2": [9.6, 10.1, 10.5], "r²SCAN+rVV10": [9.5, 10.0, 10.4], "optB88-vdW": [9.9, 10.3, 10.7], "RPBE": [9.7, 10.2, 10.5], "range": [0.4, 0.3, 0.3], "range_without_RPBE": [0.4, 0.3, 0.3]}}}, "in_rev-vdW-DF2": {"apart": {"RhF*": "Rh to 3 Rh; Rh to a spectator's I", "Rh*": "Rh to 3 Rh; Rh to a spectator's I (×2)", "F*": "F to 1 Rh"}, "along_the_path": {"before": {"eV_against_the_top_on_the_structures_mesh": -0.23, "parting_Rh1–F2_Å": 2.11, "bonded": "Rh to 3 Rh; F to 1 Rh; Rh to a spectator's I (×2)"}, "top": {"eV_against_the_top_on_the_structures_mesh": 0.0, "parting_Rh1–F2_Å": 2.65, "bonded": "Rh to 3 Rh; F to 1 Rh; Rh to a spectator's I (×2)"}, "after": {"eV_against_the_top_on_the_structures_mesh": -0.01, "parting_Rh1–F2_Å": 2.87, "bonded": "Rh to 3 Rh; F to 1 Rh; Rh to a spectator's I (×2)"}}, "at_the_top": {"bonds_to_the_slab_Å": {"Rh1–Rh(s)": [2.56, 2.6, 2.7], "F2–Rh(s)": [2.03]}, "bader_charge_e": -0.54, "bader_charges_e": {"Rh1": 0.11, "F2": -0.65}, "work_function_eV": {"the_layer_alone": 4.45, "with_it": 4.69}, "wavenumbers_cm-1": "13 109 138 142 173 363", "to_the_nearest_spectators_Å": ["Rh1–I(l) 2.56", "Rh1–I(l) 2.78", "F2–I(l) 3.37"], "structure_Å": "Rh1 0.00 0.00 2.07; F2 2.16 1.54 2.05; Rh(s) -1.55 -0.82 0.02; Rh(s) 1.10 -0.79 -0.11; Rh(s) -0.22 1.54 -0.02; Rh(s) 2.45 1.55 0.04; I(l) -2.33 0.95 2.54; I(l) 2.28 -1.59 2.20; I(l) 5.13 3.15 2.14"}}, "doubts": ["Some of these results are doubtful; see the notes after them."], "notes_on_the_results": {"doubts": ["On a rigid slab the saddle has no imaginary mode, so its lowest one is left out of the rates."]}, "run_times": ["a search for a fragment's layers with the learned potential PET-MAD (74 atoms): 710 s on 16 vCPUs (AMD EPYC).", "anneals by molecular dynamics, and relaxations with a learned potential, and not DFT (68 atoms): 116 s on one shared H100.", "relaxations with a learned potential, and not DFT (68 atoms): 1 s on one shared H100.", "rev-vdW-DF2 relaxation of a slab in our DFT code, 4 runs (68 atoms): 39 to 51 s each on 16 vCPUs (AMD EPYC).", "rev-vdW-DF2 single point on a slab in our DFT code, with a search for lower electronic states, 3 runs (68 to 70 atoms): 21 to 584 s each on 16 vCPUs (AMD EPYC, Intel Xeon).", "a search for a fragment's poses with the learned potential PET-MAD (66 atoms): 134 s on 16 vCPUs (AMD EPYC).", "a search for a step's saddles with the learned potential PET-MAD, 2 runs (66 to 70 atoms): 620 to 917 s each on 16 vCPUs (AMD EPYC).", "a search for a fragment's poses among spectators with the learned potential PET-MAD (70 atoms): 176 s on 16 vCPUs (AMD EPYC).", "rev-vdW-DF2 search for a saddle and its ends in our DFT code, with the learned potential PET-MAD choosing the steps (70 atoms): 2,515 s on 16 vCPUs (Intel Xeon).", "r²SCAN+rVV10 single point on a slab in our DFT code, with a search for lower electronic states, 2 runs (68 to 70 atoms): 128 to 335 s each on 16 vCPUs (AMD EPYC, Intel Xeon).", "optB88-vdW single point on a slab in our DFT code, with a search for lower electronic states, 2 runs (68 to 70 atoms): 70 to 123 s each on 16 vCPUs (AMD EPYC, Intel Xeon).", "RPBE single point on a slab in our DFT code, with a search for lower electronic states, 2 runs (68 to 70 atoms): 33 to 49 s each on 16 vCPUs (AMD EPYC).", "rev-vdW-DF2 force constants of an adsorbate by finite differences in our DFT code (70 atoms): 248 s on 16 vCPUs (Intel Xeon)."]}